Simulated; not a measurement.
{"formula": "CsVO3", "space_group": "Pbcm", "property": "a U for most anions' p and metals' d shells, and the gap", "method": {"name": "ACBN0, starting from the crystal as relaxed in r²SCAN", "program": "Octopus 16.4; Quantum ESPRESSO 7.5", "run_in": "PBEsol+U by ACBN0", "as_run": ["Octopus calculated a U, less its J, for each shell below, from its own orbitals and occupations by ACBN0, self-consistently in PBEsol, without spin or spin–orbit coupling and with no atom moved."], "by_quantity": ["band gap: PBEsol with ACBN0's U's"], "in_general": "ACBN0 gives most anions' p shells and most metals' filled or filling d shells a U, from their Hartree–Fock energy, self-consistently in PBEsol without spin–orbit coupling. Its orbitals aren't orthogonalised, which can change gaps by 1 eV. A magnet starts from its ground state's order, and its orbitals' states aren't searched. On 67 crystals, four magnetic, our tests missed measured gaps by 0.5 eV on average, and by up to 2.4. Octopus calculates the U's and the bands, and Quantum ESPRESSO checks the gap with the same U's. Our own scripts read the gaps from them."}, "notes": ["Octopus calculated a U, less its J, for each shell below, from its own orbitals and occupations by ACBN0, self-consistently in PBEsol, without spin or spin–orbit coupling and with no atom moved.", "The band edges were sought on the k-mesh, and at the ground state's own edges and nearest valleys."], "values": {"band_gap_by_ACBN0_in_eV": 3.73, "mean_U_of_the_most_electronegative_anion's_p_shell_by_ACBN0_in_eV": 5.7}, "structure": {"cell": {"a": 5.458, "b": 12.305, "c": 5.783}, "sites": [["Cs", "4d", 0.0859, 0.0977, 0.25], ["V", "4d", 0.4494, 0.8279, 0.25], ["O", "4c", 0.4588, 0.25, 0], ["O", "4d", 0.1514, 0.8471, 0.25], ["O", "4d", 0.4102, 0.4451, 0.25]], "relaxed_in": "r²SCAN", "starting_structure": "a measured one from the Crystallography Open Database"}, "notes_on_the_results": {"notes": ["Hubbard U: V 3d 0.58, O1 2p 4.66, O2 2p 6.06 and O3 2p 6.32 eV. No other shell gets one. A state counts towards a U by its share on that shell, so the U is smaller, often by half, where the shell's band mixes with another.", "Band gap: those U's give 3.73 eV (Quantum ESPRESSO, which checks it, gives 3.74 eV). It is indirect, and the least direct one is 3.75 eV. In plain PBEsol, on the same structure, the gap is 3.12 eV."]}, "run_times": {"this_calculation": ["Octopus, PBEsol ACBN0 self-consistent DFT+U ground state with a second run without U (20 atoms, 32 k-points, 32×34×72 real-space grid): 38 min on 16 vCPUs (AMD EPYC)."]}}